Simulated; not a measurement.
{"fragment": "SiCl2F", "formula": "SiCl2F", "face": "NiSi₂(111)", "about": "Part of a network of reactions for the thermal atomic layer deposition of NiSi2 on itself. The slab was cut from the crystal at rev-vdW-DF2's lattice (a = 5.437 Å), and is 10.9 Å thick, with its lowest 50% of atoms held and Si outermost. In rev-vdW-DF2 it had the lowest surface energy of 18 endings of 9 low-index faces that aren't polar, each in its smallest cell, at chemical potentials midway between those of the film's equilibria with its two neighbouring solids. In rev-vdW-DF2's tests of this slab with Cl, CO and an adatom, a finer k-mesh than the energies' moved an energy of adsorption by up to 0.02 eV (2.5%), a wider cell (where the site was the same) by 0.009 eV (1.1%), and more held layers by 0.01 eV (1.2%), where the percentages are of those energies' mean size.", "method": "Plane-wave PAW DFT. rev-vdW-DF2 made the structures and vibrations, from starts that learned potentials proposed, and r²SCAN+rVV10, optB88-vdW and RPBE are single points on those structures. optB88-vdW is close kin to rev-vdW-DF2, so their agreement shows little, and RPBE has no dispersion, so it binds large fragments too weakly. A star marks what is adsorbed. Each fragment is alone in its cell on a clean face, where a film that grows is crowded and rough. Energies are electronic, with no zero-point energy unless they say so. The slab is Ni36Si72, with its lowest 54 atoms held, in a cell of 1.15 nm² by 27.5 Å, with a dipole correction. Its k-mesh is 2×2 shifted for structures and 3×3 shifted for energies, which are extrapolated from a Gaussian smearing of 0.2 eV. Each energy had a search for lower electronic states. rev-vdW-DF2's also tested for a magnet, and the other methods have spin only where it found one. Free molecules and solids were relaxed in rev-vdW-DF2 too, in cells and meshes of their own, and each method has one cutoff for them and the slab. Atoms count as bonded within 1.22 times the sum of their covalent radii plus 0.1 Å, and hollows of different stacking aren't told apart. Wavenumbers are with the slab held still, so by the reduced mass the stretch of a bond to one of its atoms is too low, by up to about half where that atom is much the lighter.", "search": "The learned potential PET-MAD relaxed 112 starts, which were made by docking it at random sites. It then tried 64 changes to the lowest. Another learned potential relaxed 144 more starts. DFT relaxed 2 of the proposed structures.", "known_errors": ["Against 9 binding energies of H, O and small molecules on Ru, Rh and Ir, derived from measurements, the mean absolute error was 0.33 eV (29% of the mean size) in rev-vdW-DF2, 0.49 (43%) in r²SCAN+rVV10, 0.33 (29%) in optB88-vdW and 0.29 (25%) in RPBE. In rev-vdW-DF2, all of them were too strong. RPBE's error is mostly that of NH₃ and two alkanes, which it binds too weakly or not at all. In rev-vdW-DF2, 7 differences between them of over 0.2 eV (0.61 on average) were 25% off, and 100% had the right sign. So rev-vdW-DF2 missed our pass mark (0.2 eV and 25%, with differences under 50% off and 85% right in sign). Trends between faces are barely tested. No measured case had a halogen, a precursor or a large ligand, or was on Mo or a compound.", "A random 75 early fragments were searched again, about three times as hard and from another seed. In rev-vdW-DF2 that found a state over 0.1 eV lower (3% of a mean formation energy) in 6 of them, by at most 0.8 eV. The larger ones among them had had about 50 to 65 starts on PET-MAD, where later ones have 112."], "first_starts_that_became_something_else_on_PET-MAD": {"SiClF* + Cl*": 7, "SiCl2* + F*": 2, "SiCl* + Cl* + F*": 1, "SiF* + 2 Cl*": 1}, "formation_energy_eV": {"reaction": "HF(g) + SiH4(g) + 2 HCl(g) → SiCl2F* + 3.5 H2(g)", "rev-vdW-DF2": -3.65, "r²SCAN+rVV10": -3.89, "optB88-vdW": -3.83, "RPBE": -2.74, "range": "1.15 eV, 33% of their mean size (0.24 eV without RPBE)", "signs": "agree"}, "in_rev-vdW-DF2": {"bonded": "Si to 1 Si", "bonds_to_the_slab_Å": {"Si2–Si(s)": [2.34]}, "own_bonds_Å": {"F1–Si2": 1.6, "Si2–Cl3": 2.06, "Si2–Cl4": 2.06}, "bader_charge_e": -0.26, "bader_charges_e": {"F1": -0.85, "Si2": 2.06, "Cl3": -0.74, "Cl4": -0.74}, "work_function_eV": {"clean": 4.74, "with_it": 5.1}, "largest_move_of_a_slab_atom_Å": 0.04, "wavenumbers_cm-1": "26 27 30 99 104 149 181 236 322 508 548 843", "structure_Å": "F1 0.00 0.00 2.86; Si2 0.01 -1.51 2.31; Cl3 -1.66 -2.43 3.09; Cl4 1.68 -2.42 3.10; Si(s) 0.02 -1.55 -0.02"}, "run_times": ["a search for a fragment's poses with the learned potential PET-MAD (112 atoms): 587 s on 16 vCPUs (AMD EPYC).", "relaxations with a learned potential, and not DFT (112 atoms): 22 s on one shared H100.", "rev-vdW-DF2 relaxation of a slab, 3 runs (108 to 112 atoms): 33 to 187 s each on 16 vCPUs (AMD EPYC, Intel Xeon).", "rev-vdW-DF2 single point on a slab, with a search for lower electronic states, 3 runs (108 to 112 atoms): 26 to 305 s each on 16 vCPUs (AMD EPYC).", "r²SCAN+rVV10 single point on a slab, with a search for lower electronic states, 2 runs (108 to 112 atoms): 128 to 332 s each on 16 vCPUs (AMD EPYC, Intel Xeon).", "optB88-vdW single point on a slab, with a search for lower electronic states, 2 runs (108 to 112 atoms): 47 to 78 s each on 16 vCPUs (AMD EPYC).", "RPBE single point on a slab, with a search for lower electronic states, 2 runs (108 to 112 atoms): 45 s each on 16 vCPUs (AMD EPYC).", "rev-vdW-DF2 force constants of an adsorbate by finite differences in the DFT code (112 atoms): 471 s on 16 vCPUs (Intel Xeon)."]}